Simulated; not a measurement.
{"formula": "In2MoO6", "space_group": "P4_2/mnm", "property": "point defect", "of": {"defect": "interstitial In"}, "method": {"name": "r²SCAN supercell at one k-point, searched from several starting structures in PBEsol, relaxed in VASP, given its energies by single points in our DFT code, corrected for its size, and set against HSE06's band edges", "program": "VASP 6.6.1 for the supercells' structures, with our DFT code for their energies, our DFT code for the band edges and the permittivity, and pydefect 0.10.1 for the correction", "known_error": "This sort of defect wasn't checked systematically, but donors' levels deeper than 0.1 eV were 0.4 eV from measured ones on average, and anion vacancies' 0.6 eV; formation energies were 0.5 eV off for Schottky and Frenkel pairs, nearly all in halides, and a like calculation of neutral oxygen vacancies was 0.8 eV off. All those tests but the oxygen vacancies' had VASP's energies for the supercells, and not our DFT code's. The cells weren't relaxed again in our DFT code, which would usually change the energies only slightly. A capture's relaxation and emission peak are more sensitive to that."}, "notes": ["Charges from +3 to +1 were calculated, in a supercell of 72 atoms whose images lie 9.6 Å apart. There, at one mean-value k-point, away from Γ, VASP relaxed seven defect structures with PBEsol, and then, with r²SCAN, the best at each charge that the defect held. A relaxation stops, often at its first step in the second functional, once it is predicted to gain under 4 meV more in the first or 8 meV in the second, and that gain is counted. One that runs out of steps may have up to 50 meV left. The size correction (after Kumagai and Oba) uses a static permittivity of 38 to 40 by axis.", "Only its likeliest places were calculated, so a lower one may have been missed. Only the nearest neighbours are listed, so longer bonds may be left out.", "The remaining notes are on the crystal's structure and ground state.", "The gap in r²SCAN is typically 20 to 30% too narrow, by our tests."], "caution": "Some of these results are doubtful; see the notes after them.", "values": {"host_band_gap_eV": 2.32, "stable_charges": [3, 2, 1], "further_charges_may_be_stable": true, "transition_levels": [{"charges": "+3/+2", "above_valence_band_eV": 2.01, "below_conduction_band_eV": 0.31, "kind": "electron localised at the defect"}, {"charges": "+2/+1", "above_valence_band_eV": null, "below_conduction_band_eV": null}], "formation_energy_with_fermi_level_at_valence_band_top_eV": {"+3": -5.24, "+2": -3.23, "+1": null}, "formation_energy_with_fermi_level_in_mid_gap_eV": -1.76, "growth_for_these_energies": {"favours_the_defect": "most", "chemical_potentials_from_elements_at_0_K_eV": {"In": -1.38}, "in_equilibrium_with": ["the phases into which the crystal would decompose, in its place", "solid In₂O₃ from the Materials Project", "solid In₂Mo₃O₁₂ from the Materials Project", "solid MoO₂ from the Materials Project"]}, "opposite_growth": {"chemical_potentials_from_elements_at_0_K_eV": {"In": -2.98}, "in_equilibrium_with": ["the phases into which the crystal would decompose, in its place", "O₂ gas at 1000 K and 1 bar", "solid In₂O₃ from the Materials Project"], "adds_to_formation_energy_eV": 1.6}, "unpaired_electrons": {"+3": 0, "+2": 1}, "capture_of_a_carrier": {"charge_before": 2, "captures": "hole", "zero_phonon_line_eV": 2.01, "relaxation_energy_eV": 0.63, "mean_phonon_energy_meV": 74, "huang_rhys_factor": 8.5, "classical_barrier_to_nonradiative_capture_eV": 0.75, "emission_peak_if_radiative_eV": 1.38, "emission_width_at_300_K_eV": 0.54}}, "structure": {"cell": {"a": 4.815, "c": 9.549}, "sites": [["In", "4e", 0, 0, 0.3354], ["Mo", "2a", 0, 0, 0], ["O", "4f", 0.2827, 0.2827, 0], ["O", "8j", 0.3118, 0.3118, 0.3505]], "relaxed_in": "r²SCAN", "starting_structure": "a calculated one from the Alexandria database"}, "ground_state": {"method": "r²SCAN", "program": "our DFT code", "energy_above_hull_meV_per_atom": 79, "magnetic_order": "none"}, "notes_on_the_results": {"notes": ["Aligned by the mean electrostatic potential, HSE06's valence-band top lies 0.74 eV below r²SCAN's, and its conduction-band bottom 0.24 eV above r²SCAN's, whose gap is 1.33 eV with the supercell's settings. Unless it is said below, a deep level stays put while those edges move, so its depth changes by that edge's shift.", "The formation energies and levels are from single points in our DFT code with r²SCAN, at the same k-point, on the structures that VASP relaxed: the perfect cell's and the defect's at a charge of +3, and also as the trapped electron distorts it. The elements' energies are our DFT code's too, as the chemical potentials are. The structures, the spins, the orbitals that decide which states count, the band masses and the relaxation that follows a capture are VASP's. So are r²SCAN's own gap and band edges above, and the energy by which the perfect crystal traps a carrier, which therefore compares only roughly with the energies here.", "At the level (+3/+2) the electron is localised on a single Mo (one with 6 O neighbours). Its energy is taken from the orbital that it fills, in the distorted cell with that orbital empty, since r²SCAN would spread it out, and moves with the conduction-band bottom from r²SCAN to HSE06. The level (+2/+1) isn't given: a further electron may well be held like the one before it, but this method can't show how deeply. It isn't known whether the defect can turn negative.", "At a charge of +3, it has 6 O at 2.02 to 2.27 Å, and one In atom has moved 0.9 Å away from it. At a charge of +2 the defect has the localised electron. 68% of its orbital is on one Mo. The Mo's 6 bonds to O, of 1.81 to 2.22 Å, change by between −0.04 and +0.08 Å.", "These energies put the crystal 79 meV per atom above its competing phases of other formulas, so it is taken as level with them, which narrows the chemical potentials' range or fixes them. From its element at 0 K, whatever else that would form, it costs 1.38 eV less.", "At a charge of +2 the defect can capture a hole from the valence-band top, which frees 2.01 eV. The atoms then move, by 2.0 amu^½ Å in mass-weighted distance, and give 0.63 eV to phonons, so the emission peaks at 1.38 eV. Of that relaxation, 0.25 eV is the correction for the cell's size, mostly for the ions' polarisation beyond it. The motion and its forces are only those within the cell. By the forces that set off that motion, the phonons' mean energy is 74 meV, and so the Huang–Rhys factor is 8.5. That makes the band 0.51 eV wide at half its height in the cold, and 0.54 eV at 300 K. The two states' parabolas cross 0.75 eV up, which is the classical barrier to capture without light. Any error in HSE06's gap passes into these energies. Stiff modes rule the phonons' mean energy, so the Huang–Rhys factor is a lower bound. The hole is taken from its band's edge, though by this method it first traps itself in this crystal, by 0.56 eV, which would lower the zero-phonon line by as much. In our tests in GaN, this method's emission peaks were 0.15 to 0.9 eV too low.", "Whether a charge more negative than +1 is stable isn't known, since that turns on an energy that this method can't give.", "These numbers aren't settled, and are only for information. With the Fermi level at the valence-band top, the formation energy came out at −0.94 eV or less at a charge of +1 and 1.37 eV or less at 0. A bound isn't a run's energy, but that of the next charge with a weakly bound carrier added.", "O₂ is taken as no richer than at 1000 K and 1 bar, and all else is at 0 K. With the Fermi level less than 1.75 eV above the valence-band top its energy is below zero, so it would form until it had pushed the Fermi level back. No growth is in equilibrium with so unstable a crystal. Its own atoms' chemical potentials are on average 0.08 eV higher than those that are used, and one element's may be many times that, which would shift the formation energies, but not the levels."]}, "run_times": {"this_property": ["Our DFT code, r²SCAN single point (18 atoms, 75 k-points): 8 s on 4 vCPUs (Intel Xeon 6975P-C).", "Our DFT code, HSE06 single point (18 atoms, 64 k-points): 39 s on 16 vCPUs (AMD EPYC).", "Our DFT code, r²SCAN single point with band energies (18 atoms, 108 k-points, bands at 4 k-points): 12 s on 4 vCPUs (AMD EPYC).", "Our DFT code, r²SCAN DFPT Γ-point phonons, permittivity and Born charges with their ground state (18 atoms, 100 k-points, further k-points of its own for the field's response): 76 s on 16 vCPUs (AMD EPYC).", "pydefect, finite-size charge corrections, 16 runs: 2 to 4 s each on 4 vCPUs, summing to 41 s.", "Our DFT code, r²SCAN single point, 3 runs (1 k-point): from 19 s (73 atoms, charged cell) to 31 s (72 atoms) on 4 vCPUs (Intel Xeon), summing to 69 s.", "Our DFT code, r²SCAN single point with band energies (18 atoms, 108 k-points, bands at 14 k-points): 36 s on 4 vCPUs (Intel Xeon).", "Its runs, timed or not, include those on the perfect crystal, and any on an element, but not those behind its hull of competing phases."]}}